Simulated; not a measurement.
{"formula": "MgPdPt14", "space_group": "P4/mmm", "property": "electric field gradients and quadrupole couplings", "method": {"name": "r²SCAN", "program": "dft", "known_error": "In our tests on 74 crystals, 83 quadrupole couplings of various elements lay typically 10% from the measured ones, and within 25% four times in five, though small ones can be far off."}, "notes": ["Spin–orbit coupling is left out, which can move the gradients at and beside Pt. In our tests it moved some heavy elements' by next to nothing, and Bi's in Bi₂Se₃ by over half."], "caution": "Some of these results are doubtful; see the notes after them.", "values": {"sites": null}, "structure": {"cell": {"a": 5.54, "c": 7.936}, "sites": [["Mg", "1a", 0, 0, 0], ["Pd", "1c", 0.5, 0.5, 0], ["Pt", "1b", 0, 0, 0.5], ["Pt", "1d", 0.5, 0.5, 0.5], ["Pt", "2e", 0, 0.5, 0.5], ["Pt", "2f", 0, 0.5, 0], ["Pt", "8r", 0.2492, 0.2492, 0.2471]], "relaxed_in": "r²SCAN", "starting_structure": "a calculated one from the Alexandria database"}, "ground_state": {"method": "r²SCAN", "program": "dft", "energy_above_hull_meV_per_atom": 15, "magnetic_order": "none"}, "notes_on_the_results": {"notes": ["The gradients are for atoms at rest. Vzz is the tensor's principal value of largest size, in 10²¹ V/m², and η its asymmetry. A site's number counts its element's sites in the structure's order. None is given as a value, since a gradient at Pt didn't settle.", "At Pt1, Vzz = −4.83 along c and η = 0. A coarser mesh of k-points changes it by 10%.", "At Pt2, Vzz = −3.62 along c and η = 0.", "The gradient at Pt3 didn't settle, since its Vzz of about −2.01 changes by 0.68 on a coarser mesh of k-points.", "At Pt4, Vzz = +6.86 at right angles to c (towards a neighbouring Mg) and η = 0.25.", "At Pt5, Vzz = +0.87 at right angles to c and η = 0.94. A coarser mesh of k-points changes it by 13%.", "By Löwdin's projections, Pt1's d orbitals hold 8.93 electrons, and dxy + dx²−y² − (dxz + dyz)/2 − dz² is −0.05, with z along the axis of Vzz; Pt2's d orbitals hold 9.05 electrons, and dxy + dx²−y² − (dxz + dyz)/2 − dz² is −0.08, with z along the axis of Vzz; Pt4's d orbitals hold 9.00 electrons, and dxy + dx²−y² − (dxz + dyz)/2 − dz² is −0.11, with z along the axis of Vzz. These counts move charge from anions to cations, so they compare only between sites with like neighbours, and to about 0.03 electron. A positive imbalance makes Vzz more positive, but uneven p orbitals, which aren't counted, often outweigh it.", "Vzz at other sites: Mg −0.25, Pd +1.56.", "At another element's site that isn't called unsure, a coarser mesh of k-points may change the gradient by up to a quarter, or by 0.04 × 10²¹ V/m² where it is small."]}, "run_times": {"this_property": ["r²SCAN single point with electric field gradients (16 atoms, 768 k-points, 800 eV cutoff): 64 s on 16 vCPUs (Intel Xeon).", "r²SCAN single point with electric field gradients (16 atoms, 392 k-points, 800 eV cutoff): 3.3 min on 4 vCPUs (Intel Xeon).", "r²SCAN single point (16 atoms, 864 k-points): 23 s on 16 vCPUs (AMD EPYC).", "Together these used 36 vCPU-minutes."]}}